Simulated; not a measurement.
{"formula": "Ga2CrS4", "space_group": "P-1", "property": "magnetic ordering temperature, exchange couplings and magnons", "method": {"name": "r²SCAN linear response, with a classical Monte Carlo", "program": "The DFT code and UppASD 6.0.2"}, "notes": ["These values belong to the calculated collinear order, which may well not be the real one, and another order would have others.", "The spins are turned slightly, with all the electrons free to relax, and the energy is mapped on E = −Σ J e·e over pairs of unit vectors, so a positive J favours parallel spins.", "The magnons are from linear spin-wave theory without anisotropy.", "The Curie–Weiss temperature is much rougher than an ordering temperature, and can have the wrong sign where couplings compete.", "A coupling's neighbours are the number of such pairs that an atom of its first site has, on average.", "With the same couplings, quantum spins S would have mean-field and Curie–Weiss temperatures (S + 1)/S times as large as these classical ones.", "The remaining notes are on the crystal's structure and ground state.", "The crystal's structure is within 0.1 Å of space group C2/m.", "r²SCAN+rVV10 can choose the wrong magnetic order, or give one to a crystal that really has none."], "caution": "Some of these results are doubtful; see the notes after them.", "structure": {"cell": {"a": 3.61, "b": 3.656, "c": 12.233, "alpha": 93.98, "beta": 90.05, "gamma": 119.01}, "sites": [["Ga", "2i", 0.3655, 0.73, 0.7122], ["Cr", "1a", 0, 0, 0], ["S", "2i", 0.3135, 0.6326, 0.3703], ["S", "2i", 0.3378, 0.6689, 0.8912]], "relaxed_in": "r²SCAN+rVV10", "starting_structure": "a calculated one from the Materials Project"}, "values": {"neel_temperature_K": 46, "mean_field_temperature_K": 87, "curie_weiss_temperature_K": -87, "model_keeps_the_order": true, "magnon_bandwidth_meV": 15, "fastest_magnon_speed_km_per_s": 7.1, "slowest_magnon_speed_km_per_s": 0.48, "mean_spins_with_what_they_induce_μB": {"Cr": 3.92}, "chief_couplings": [{"pair": "Cr–Cr", "distance_Å": 3.61, "neighbours": 2, "spins": "opposed", "J_meV": -4.3}, {"pair": "Cr–Cr", "distance_Å": 3.66, "neighbours": 2, "spins": "opposed", "J_meV": -6.85}, {"pair": "Cr–Cr", "distance_Å": 3.69, "neighbours": 2, "spins": "parallel", "J_meV": -2.7}, {"pair": "Cr–Cr", "distance_Å": 7.22, "neighbours": 2, "spins": "parallel", "J_meV": -0.38}, {"pair": "Cr–Cr", "distance_Å": 7.31, "neighbours": 2, "spins": "parallel", "J_meV": 1.56}, {"pair": "Cr–Cr", "distance_Å": 7.38, "neighbours": 2, "spins": "parallel", "J_meV": 1.7}]}, "ground_state": {"method": "r²SCAN+rVV10", "program": "dft", "energy_above_hull_meV_per_atom": 62, "magnetic_order": "antiferromagnetic", "kind_of_order_is_decided_in_this_method": false}, "notes_on_the_results": {"notes": ["In this calculation it is an insulator, with a gap of 0.18 eV. That is judged on a k-mesh, between whose points so narrow a gap may close.", "All of one atom's couplings add up to: Cr +22.5 meV. In such a sum each counts as positive where it favours this order. The model fades them out between 7 and 14 Å, and each sum is of the faded ones, though the chief couplings are given whole. In the model, parallel spins lie 22 meV per spin above this order, with the structure held.", "In the model this order is stable against every small turn, so no spiral, canting or other order lies lower.", "In one direction its order has next to no stiffness, since its layers or chains are hardly coupled or since couplings cancel, and a lone layer or chain of such spins never quite orders. So the Monte Carlo's figure is only an estimate: the temperature at which the order spreads across the finite sample that was simulated, or across one of its layers. Whether and where the real crystal orders would depend on its anisotropy and on quantum fluctuations, which are left out.", "The response is on a k-mesh of 120 points, with a smearing of 0.05 eV. The DFT code warned that this smearing is too wide for a gap on that mesh, so the couplings may be far from those at 0 K.", "For Cr, Mn, Fe and Ni, r²SCAN's couplings are usually too strong (judging by Alaei et al., arXiv:2504.15764). Classical spins order too low, which partly hides that in the temperature.", "The remaining notes are on the crystal's structure and ground state.", "The crystal's relaxation began in space group P-3m1 with 7 atoms in the primitive cell, and didn't keep that symmetry.", "Learned potentials relaxed some other structures of this formula and put them higher, and DFT didn't calculate them, so one may still be lower.", "The magnetic order is undecided, since the states that were compared may fill their orbitals differently.", "Calculated moments can open a gap as narrow as this crystal's in one that is really a metal, as r²SCAN's do in TaSe₂, though a real gap may also be wider."]}, "run_times": {"this_property": ["r²SCAN single point (14 atoms, 60 k-points, spin-polarised, light settings): 11 s on 16 vCPUs (AMD EPYC).", "r²SCAN single point with exchange couplings (14 atoms, 120 k-points, spin-polarised): 9.8 min on 16 vCPUs (Intel Xeon).", "UppASD, classical Heisenberg Monte Carlo temperature scan with the model's ground state and spin waves (2 spins and 82 couplings per cell, supercells of some thousands of spins): 2.2 min on 2 vCPUs (AMD EPYC).", "Together these used 2.7 vCPU-hours."]}}